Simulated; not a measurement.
{"subject": "Segregation of C as an interstitial to the Σ5 (210)[001] symmetric tilt boundary of NiAl (CsCl type)", "series": ["Guests as interstitials at the Σ5 (210)[001] symmetric tilt boundary of NiAl (CsCl type), in which the guest changes", "C as an interstitial at the grain boundaries of NiAl (CsCl type), in which the boundary changes"], "method": "Plane-wave PAW r²SCAN, at a cutoff of 480 eV, with no spin–orbit coupling, zero-point energy or entropy. The periodic cell has 176 sites and one guest for every 0.73 nm² of the boundary, 8.6 Å from its images. Its size is fixed, and its second boundary, whose atoms are held, is 14.4 Å away. The learned potential PET-MAD proposed forms at the boundary from 66 starts. r²SCAN relaxed 6 of those forms, mostly the likeliest to be lowest. The perfect crystal, in a cell of 128 sites, was searched likewise. Throughout, the perfect crystal included, the guest is an added atom. It may prefer another sort of site, which isn't compared here. A guest beside a vacancy wasn't tried, and a large one may lie lower there. Relaxations ran to 0.015 eV/Å, looser than the program's default, on 5 k-points with a Gaussian smearing of 0.25 eV. Each energy is a single point on 27 k-points, at a smearing of 0.15 eV, with a search for lower electronic states, extrapolated to no smearing. In those the program solves a few k-points and interpolates to the rest, which isn't its default, and the search's trials take a coarser mesh. The other cells' meshes are about as dense. The other methods are such single points on r²SCAN's lowest structures, scaled to their own volume of NiAl: PBEsol (390 eV, lengths × 0.9993) and RPBE (390 eV, lengths × 1.0186). Neighbours are an element's atoms up to 1.25 times as far as its nearest. A Bader charge is left out where the program warned that the basins are ill-defined. A segregation energy is a form's energy less that of the guest's lowest form in the perfect crystal, so a negative one means that the boundary binds it. Whether the guest would dissolve or precipitate isn't tested.", "known_errors": "In our tests on 6 cases in conducting compounds, twice the area moved the lowest segregation energy by 0.03 eV on average (3% of the mean size, and at most 0.05 eV), and the change in the work of separation by 0.02 eV on average (2% of the mean size, and at most 0.03 eV). Harder searches on other potentials found a form over 0.05 eV lower, in the bulk or at the boundary, in 1 of 20 random cases, and on the faces in 1 of 20. The wider cells were of NiAl, RuAl and TiN, the searches were in those, ZrN and TaN, and neither had a silicide or an antisite. An added guest in a conducting compound has many forms. ", "lab_check": "Too few measurements could be compared to pass or fail our segregation energies in conducting compounds. Against the only one, a loosely measured free energy in NiAl, r²SCAN bound the guest too strongly, by 438% of the measured size.", "clean_boundary": {"method": "r²SCAN", "crystal": "CsCl type", "sigma": 5, "disorientation_deg": 36.87, "energy_J_m2": 1.189, "excess_volume_A": 0.34, "work_of_separation_J_m2": 3.28, "roomiest_hole_radius_A": 1.98, "roomiest_hole_radius_in_the_bulk_A": 1.6, "repeat_in_coincidence_cells": 1, "found_by": "A search of 932 trials on interatomic potentials, ranked by the learned PET-MAD, varied the grains' slide, the boundary's number of atoms and its repeat, at the crystal's composition. r²SCAN relaxed the lowest candidates, and this is the lowest of those that ended soundly, or the simplest that ties with it."}, "in_the_perfect_crystal": [{"form": "interstitial", "r²SCAN": {"nearest_site_of_the_clean_cell_A": 1.43, "guest_to_neighbours_A": {"Al": [1.85, 1.86], "Ni": [1.95, 1.95, 1.95, 1.95]}, "guest_Voronoi_volume_A3": 7.1, "largest_move_of_the_host_A": 0.42, "guest_Bader_charge_e": -1.99}}, {"form": "interstitial", "r²SCAN": {"nearest_site_of_the_clean_cell_A": 1.43, "guest_to_neighbours_A": {"Ni": [1.8, 1.8], "Al": [2.04, 2.04, 2.04, 2.04]}, "guest_Voronoi_volume_A3": 7.5, "largest_move_of_the_host_A": 0.37, "guest_Bader_charge_e": -2.45, "above_the_lowest_eV": 0.06}}], "at_the_boundary": [{"form": "interstitial, 0.3 Å from the plane", "such_places_per_nm2": 5.45, "r²SCAN": {"nearest_site_of_the_clean_cell_A": 1.91, "guest_to_neighbours_A": {"Ni": [2.03, 2.03, 2.07, 2.07, 2.08], "Al": [2.12, 2.15, 2.15]}, "guest_Voronoi_volume_A3": 7.7, "largest_move_of_the_host_A": 0.23, "guest_Bader_charge_e": -1.83, "segregation_energy_eV": -1.97}}, {"form": "interstitial, 0.6 Å from the plane", "such_places_per_nm2": 5.45, "r²SCAN": {"nearest_site_of_the_clean_cell_A": 1.71, "guest_to_neighbours_A": {"Ni": [1.85, 1.92, 1.92], "Al": [1.96, 2.06, 2.06]}, "guest_Voronoi_volume_A3": 8.1, "largest_move_of_the_host_A": 0.23, "guest_Bader_charge_e": -2.11, "segregation_energy_eV": -1.62}}, {"form": "interstitial, 1.1 Å from the plane", "such_places_per_nm2": 5.45, "r²SCAN": {"nearest_site_of_the_clean_cell_A": 1.67, "guest_to_neighbours_A": {"Ni": [1.91], "Al": [2.0, 2.05, 2.05, 2.07, 2.07]}, "guest_Voronoi_volume_A3": 8.5, "largest_move_of_the_host_A": 0.24, "guest_Bader_charge_e": -2.89, "segregation_energy_eV": -1.38}}, {"form": "interstitial, on the plane", "such_places_per_nm2": 5.45, "r²SCAN": {"nearest_site_of_the_clean_cell_A": 1.63, "guest_to_neighbours_A": {"Al": [1.94, 1.94, 2.03, 2.08], "Ni": [2.02, 2.09]}, "guest_Voronoi_volume_A3": 8.9, "largest_move_of_the_host_A": 0.32, "guest_Bader_charge_e": -2.57, "segregation_energy_eV": -1.35}}, {"form": "interstitial, 1.4 Å from the plane", "such_places_per_nm2": 5.45, "r²SCAN": {"nearest_site_of_the_clean_cell_A": 1.36, "guest_to_neighbours_A": {"Ni": [1.88, 1.88, 1.94, 1.94], "Al": [1.92, 1.93]}, "guest_Voronoi_volume_A3": 7.1, "largest_move_of_the_host_A": 0.58, "guest_Bader_charge_e": -1.87, "segregation_energy_eV": -0.83}}, {"form": "interstitial, 2.4 Å from the plane", "such_places_per_nm2": 5.45, "r²SCAN": {"nearest_site_of_the_clean_cell_A": 1.44, "guest_to_neighbours_A": {"Ni": [1.8, 1.8], "Al": [2.01, 2.03, 2.16, 2.17]}, "guest_Voronoi_volume_A3": 7.9, "largest_move_of_the_host_A": 0.37, "guest_Bader_charge_e": -2.34, "segregation_energy_eV": -0.39}}], "lowest_form": {"segregation_energy_eV": {"r²SCAN": -1.97, "PBEsol": -1.86, "RPBE": -1.57}, "agreement": "The methods agree on the sign. In r²SCAN, PBEsol and RPBE the boundary binds the guest. They span 0.40 eV, or 20% of the largest."}, "cohesion": {"method": "The cell is parted at the weakest cut that was found for the clean boundary (others may be as weak) by 13 Å of vacuum, with a dipole correction, and relaxed. The change in the work of separation is the guest's energy on the faces less that in its lowest form at the boundary (Rice and Wang's measure), so a positive one strengthens it and a negative one embrittles it. This is ideal brittle parting, with no plasticity, and it matters only as far as the guest gathers there. r²SCAN relaxed 3 of the potential's forms on the faces.", "lab_check": "Too few measurements could be compared to pass or fail our changes to cohesion in conducting compounds. r²SCAN had the right sign for 0 of 2 guests that mechanical tests find to strengthen NiAl's boundaries, or for 2 of 2 with the guest left where the cut finds it. No other compound was checked.", "doubts": ["Some of these results are doubtful; see the notes after them."], "with_the_guest_in_its_lowest_form_on_or_just_under_either_face": {"form": "added, in the outermost plane of a face that ends in Al and Ni", "r²SCAN": {"guest_to_neighbours_A": {"Ni": [1.86, 1.87, 1.92, 1.92], "Al": [2.14]}, "largest_move_of_the_host_A": 0.25, "change_in_work_function_eV": 0.17, "segregation_energy_eV": -2.65}, "change_in_work_of_separation_eV_per_guest": {"r²SCAN": -0.68, "PBEsol": -0.68, "RPBE": -0.67}, "at_this_coverage": {"r²SCAN": {"J_m2": -0.15, "percent_of_the_clean_work": -4.5}}, "agreement": "The methods agree on the sign. In r²SCAN, PBEsol and RPBE it lowers the work of separation of the boundary. They span 0.01 eV, or 1% of the largest."}, "with_the_guest_left_where_that_cut_finds_it": "the same form", "notes_on_the_results": {"doubts": ["In r²SCAN, on the faces, the cell without the guest is magnetic, which may be an artefact."]}}, "structure": {"about": "The lowest form at the boundary, relaxed in r²SCAN, in Å, from the guest outwards. The boundary is normal to z.", "cell": [[5.728, 6.404, 0.0], [-5.728, 6.404, 0.0], [0.0, 0.0, 28.848]], "atoms": "C 0.00 0.00 0.00; Ni -1.42 -1.46 -0.02; Ni 1.42 -1.46 -0.02; Ni 0.00 -0.82 1.90; Ni 1.33 1.08 -1.16; Ni -1.34 1.09 -1.16; Al 0.00 -0.88 -1.93; Al -1.49 0.97 1.20; Al 1.49 0.97 1.20; Al 0.00 3.09 -0.40; Al 0.00 -3.44 -0.46; Ni 0.00 1.69 3.06; Al -2.87 -0.79 -1.84; Al 2.87 -0.79 -1.84; Al 0.00 1.77 -3.11; Ni 2.87 -0.89 1.97; Ni -2.87 -0.89 1.97; Al -1.43 -2.83 2.22; Al 1.43 -2.83 2.22; Ni -1.46 -2.75 -2.43; Ni 1.46 -2.75 -2.43; Al -1.44 -0.25 3.75; Ni 1.43 -0.15 -3.75; Ni -1.43 -0.15 -3.76; Al 1.44 -0.25 3.75; Al 2.86 2.99 -0.43; Al -2.86 2.99 -0.43; Al 1.43 3.57 2.25; Al -1.43 3.57 2.25; Ni -4.25 -1.45 0.00; Ni 4.25 -1.45 0.00; Ni -2.90 1.68 3.02; Ni 2.90 1.68 3.03; Al -4.30 0.87 1.10; Al 4.30 0.87 1.10; Al -2.82 1.77 -3.09; Al 2.82 1.77 -3.09; Ni -4.27 1.14 -1.27; Ni 4.27 1.14 -1.27; Ni -1.41 3.67 -2.40; Ni 1.41 3.67 -2.40; Ni 0.00 -2.21 4.22; Al 0.00 -2.08 -4.38; Al 0.00 -4.62 -3.11; Ni 0.00 -4.72 2.97; Ni -2.86 -2.24 4.27; Ni 2.86 -2.24 4.27; Al -2.87 -2.06 -4.36; Al 2.88 -2.06 -4.36; Ni 0.00 0.40 5.61; Al -1.44 2.29 4.95; Al 1.45 2.30 4.95; Ni -4.29 -0.12 -3.74; Ni 4.30 -0.12 -3.73; Al 0.00 0.51 -5.67; Al -4.31 -0.26 3.75; Al 4.31 -0.26 3.75; Ni -1.42 2.44 -5.00; Ni 1.43 2.44 -5.00; Ni 0.00 5.50 1.95; Al 0.00 5.64 -1.79; Ni 0.00 4.17 4.29; Al 0.00 4.36 -4.35; Ni -2.87 0.39 5.62; Ni 2.88 0.39 5.62; Al -2.85 0.51 -5.66; Al 2.86 0.51 -5.66; Ni -1.45 -3.98 -4.99; Ni 1.45 -3.97 -4.99; Al -1.42 -1.55 6.22; Al 1.43 -1.55 6.22; Al -1.41 -4.10 4.94; Al 1.41 -4.10 4.94; Ni -1.43 -1.42 -6.29; Ni 1.44 -1.42 -6.29; Ni 0.00 2.94 6.85; Al 0.00 3.07 -6.92; Al 0.00 -3.34 -6.91; Ni 0.00 -3.46 6.86; Al -4.29 -1.56 6.23; Al 4.29 -1.56 6.23; Al -1.43 1.01 7.52; Al 1.44 1.01 7.52; Ni -4.30 -1.40 -6.28; Ni 4.30 -1.40 -6.28; Ni -1.42 1.14 -7.61; Ni 1.43 1.14 -7.61; Ni -2.88 2.95 6.85; Ni 2.88 2.95 6.85; Al -2.85 3.06 -6.91; Al 2.86 3.06 -6.91; Al 0.00 -5.89 -5.66; Ni 0.00 -0.94 8.15; Ni 0.00 -6.02 5.63; Al 0.00 -0.76 -8.22; Ni -2.86 -0.94 8.16; Ni 2.86 -0.94 8.16; Al -4.29 1.00 7.53; Al 4.30 1.00 7.53; Al -2.86 -0.76 -8.22; Al 2.87 -0.76 -8.21; Ni -4.29 1.14 -7.60; Ni 4.30 1.14 -7.60; Ni -1.43 -2.70 -8.81; Ni 1.44 -2.70 -8.81; Al -1.43 -2.86 8.79; Al 1.43 -2.86 8.79; Ni 0.00 1.60 9.44; Al -1.43 3.54 8.79; Al 1.44 3.54 8.79; Ni -1.42 3.71 -8.82; Ni 1.43 3.71 -8.82; Al 0.00 1.82 -9.51; Ni 0.00 5.46 8.16; Al 0.00 5.65 -8.21; Ni -2.86 1.60 9.44; Ni 2.87 1.60 9.44; Al -2.86 1.82 -9.51; Al 2.87 1.82 -9.50; Al -1.43 -0.30 10.09; Al 1.43 -0.30 10.09; Ni -1.43 -0.05 -10.16; Ni 1.44 -0.05 -10.16; Al 0.00 -4.59 -9.50; Ni 0.00 -4.80 9.45; Al 0.00 -2.03 -10.69; Ni 0.00 -2.22 10.73; Al -4.29 -0.31 10.09; Al 4.30 -0.31 10.09; Ni -4.29 -0.05 -10.15; Ni 4.30 -0.05 -10.15; Al -2.86 -2.03 -10.69; Al 2.87 -2.03 -10.69; Ni -2.86 -2.22 10.73; Ni 2.87 -2.22 10.73; Ni 0.00 4.18 10.72; Al 0.01 4.37 -10.69; Al -1.43 2.25 11.32; Al 1.44 2.25 11.32; Ni -1.43 2.45 -11.44; Ni 1.44 2.45 -11.44; Ni 0.00 0.36 12.03; Al -1.43 -4.15 11.32; Al 1.44 -4.15 11.32; Ni -1.43 -3.95 -11.44; Ni 1.44 -3.95 -11.44; Al 0.01 0.57 -12.19; Ni -2.86 0.36 12.03; Ni 2.87 0.36 12.03; Al -2.86 0.57 -12.19; Al 2.87 0.57 -12.19; Ni -1.43 -1.38 -12.47; Ni 1.44 -1.38 -12.47; Al -1.43 -1.59 12.66; Al 1.44 -1.59 12.66; Ni -4.29 -1.38 -12.47; Ni 4.30 -1.38 -12.47; Al -4.29 -1.59 12.66; Al 4.30 -1.59 12.66; Ni 0.00 -6.04 12.03; Ni 0.01 2.89 13.16; Al 0.01 -5.84 -12.19; Ni 0.01 -3.51 13.16; Al 0.01 -3.16 -13.33; Al 0.01 3.24 -13.33; Ni -2.86 2.89 13.16; Ni 2.87 2.89 13.16; Al -2.86 -3.16 -13.33; Al 2.87 -3.16 -13.33; Al -1.43 1.07 14.02; Al 1.44 1.07 14.02; Ni 0.01 -0.84 -14.42; Al -4.29 1.07 14.02; Al 4.30 1.07 14.02; Ni -2.86 -0.84 -14.42; Ni 2.87 -0.84 -14.42; Ni 0.01 5.57 -14.42"}, "run_times": ["relaxations with the learned potential PET-MAD, which propose the guest's sites, 3 runs (128 to 176 atoms): 186 to 256 s each on 16 vCPUs (AMD EPYC).", "r²SCAN relaxation, 12 runs (128 to 177 atoms): 86 to 404 s each on 8 vCPUs (AMD EPYC).", "r²SCAN single point, with a search for lower electronic states, in the DFT code, 4 runs (128 to 177 atoms): 30 to 138 s each on one H200.", "r²SCAN single point, with a search for lower electronic states, in the DFT code (129 atoms): 35 s on one H100.", "PBEsol stresses of the perfect crystal, for its lattice, in the DFT code (2 atoms): 5 s on 16 vCPUs (AMD EPYC).", "PBEsol single point, with a search for lower electronic states, in the DFT code, 6 runs (128 to 177 atoms): 18 to 36 s each on one H200.", "RPBE stresses of the perfect crystal, for its lattice, in the DFT code (2 atoms): 7 s on 16 vCPUs (AMD EPYC).", "RPBE single point, with a search for lower electronic states, in the DFT code (129 atoms): 31 s on one H100.", "RPBE single point, with a search for lower electronic states, in the DFT code, 5 runs (128 to 177 atoms): 18 to 40 s each on one H200.", "r²SCAN single point, with a search for lower electronic states, in the DFT code, 7 runs (176 to 177 atoms): 771 to 1,194 s each on 16 vCPUs (AMD EPYC, Intel Xeon).", "r²SCAN relaxation (176 atoms): 12 s on one H100.", "r²SCAN relaxation, 4 runs (176 to 177 atoms): 12 to 17 s each on one H200."]}